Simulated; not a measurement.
{"formula": "MgZnGeO4", "space_group": "P4_122", "property": "band gap", "method": {"name": "HSE06, without phonons or spin–orbit coupling, but for the values that name the coupling", "program": "dft", "known_error": "In our tests on crystals other than halides to which it gave 4 to 6 eV, HSE06 missed 14 measured band gaps by 0.4 eV on average, nearly always too narrow, and 28 edges of absorption by as much, either way."}, "caution": "The crystal's structure or ground state is in some doubt; see the notes after the results.", "values": {"band_gap_eV": 4.17, "gap_type": "direct", "valence_top_at": "Γ", "conduction_bottom_at": "Γ", "least_direct_gap_eV": 4.17, "band_gap_with_spin_orbit_eV": 4.16}, "structure": {"cell": {"a": 5.86, "c": 8.291}, "sites": [["Mg", "4a", 0, 0.2515, 0], ["Zn", "4b", 0.5, 0.2509, 0], ["Ge", "4c", 0.2478, 0.2478, 0.375], ["O", "8d", 0.0015, 0.2467, 0.2491], ["O", "8d", 0.2468, 0.5022, 0.0027]], "relaxed_in": "r²SCAN", "starting_structure": "a calculated one from the Open Quantum Materials Database"}, "ground_state": {"method": "r²SCAN", "program": "dft", "energy_above_hull_meV_per_atom": 33, "band_gap_eV": 2.93, "magnetic_order": "none"}, "notes_on_the_results": {"notes": ["The gap with spin–orbit coupling is HSE06's, less the 0.01 eV that the coupling takes from the gap in r²SCAN on this structure.", "The remaining notes are on the crystal's structure and ground state.", "The crystal lies 33 meV per atom above another structure of this formula, one from OQMD in space group P4_122 too but with its atoms arranged differently."]}, "run_times": {"this_property": ["HSE06 single point with band energies (28 atoms, 32 k-points, bands at 1 k-point): 41 s on 16 vCPUs (Intel Xeon).", "r²SCAN+SOC single point with band energies (28 atoms, 36 k-points, with a search for the band edges over many further k-points): 66 s on 16 vCPUs (AMD EPYC).", "Together these used 29 vCPU-minutes.", "Of these, the runs added for a study of the band edges with spin–orbit coupling (methods run: r²SCAN+SOC) used 18 vCPU-minutes.", "A calculation may also rest on runs that weren't added for it."]}}